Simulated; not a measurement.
{"formula": "KIrZnH6", "space_group": "P312", "property": "Bader charges", "method": {"name": "r²SCAN, with Bader's analysis of the density", "program": "our DFT code", "known_error": "In our tests on over 100 crystals, our DFT code's and VASP's mean charges of an element differed by 0.01 e in the median, and by about 0.3 e at most, in perchlorates, where our DFT code's match a calculation with all the electrons."}, "notes": ["A Bader charge is not an oxidation state: in a salt it's usually smaller, and in an alloy it also counts how the atoms share the space.", "Our own script averages the atoms' charges, and gives any maximum of the density on a bond between two like atoms of a non-metal or metalloid to those atoms.", "The values leave out spin–orbit coupling.", "The remaining notes are on the crystal's structure and ground state.", "The gap in r²SCAN is typically 20 to 30% too narrow, by our tests.", "With spin–orbit coupling a gap in r²SCAN is usually too narrow, so it needn't be nearer the real one than the gap without."], "values": {"mean_charges_e": {"K": 0.84, "Ir": 0.16, "Zn": 0.94, "H": -0.32}, "mean_basin_volumes_Å3": {"K": 22.3, "Ir": 20.4, "Zn": 12.8, "H": 8.2}}, "structure": {"cell": {"a": 4.606, "c": 5.842}, "sites": [["K", "1a", 0, 0, 0], ["Ir", "1d", "1/3", "2/3", 0.5], ["Zn", "1f", "2/3", "1/3", 0.5], ["H", "6l", 0.0491, 0.3747, 0.3291]], "relaxed_in": "r²SCAN", "starting_structure": "a calculated one from the Alexandria database"}, "ground_state": {"method": "r²SCAN", "program": "our DFT code", "energy_above_hull_meV_per_atom": 0, "magnetic_order": "none"}, "notes_on_the_results": {"notes": ["The basins leave out 2% of the cell, where the density is under 0.001 electrons per bohr³."]}, "run_times": {"this_property": ["Our DFT code, r²SCAN single point with Bader charges (9 atoms, 448 k-points): 22 s on 4 vCPUs (Intel Xeon)."]}}